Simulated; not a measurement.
{"formula": "CdO", "space_group": "Fm-3m", "property": "the optical frequencies, with the atoms that move in each", "method": {"name": "lattice dynamics at Γ, starting from the crystal as relaxed in MS2", "program": "VASP 6.6.1", "run_in": "MS2", "as_run": ["VASP calculated the vibrations at Γ from displacements in MS2, for the relaxed crystal."], "in_general": "The harmonic frequencies at the zone centre of the primitive cell are calculated in the ground state's own method and magnetic order, for a metal or an insulator. They leave out the longitudinal shift, anharmonicity and the rest of the zone, so they can't show that a crystal is stable. Against 15 or more crystals' measurements, r²SCAN's and HSE06's highest frequency was typically 2 or 3% off, more if soft. Our DFT code gives the force constants, or VASP the forces on displaced atoms, from which our own scripts take them. The scripts impose the crystal's symmetry and the acoustic sum rule, and find the modes."}, "notes": ["VASP calculated the vibrations at Γ from displacements in MS2, for the relaxed crystal."], "structure": {"cell": {"a": 4.695}, "sites": [["Cd", "4a", 0, 0, 0], ["O", "4b", 0.5, 0.5, 0.5]], "relaxed_in": "MS2", "starting_structure": "a measured one from the Crystallography Open Database"}, "values": {"lowest_optical_vibration_at_Γ_in_cm⁻¹": 262, "highest_vibration_at_Γ_without_the_longitudinal_shift_in_cm⁻¹": 262}, "notes_on_the_results": {"notes": ["Optical vibrations at Γ in cm⁻¹: 262 (×3). Its kinetic energy is 88% O and 12% Cd.", "Each element's frequency in cm⁻¹, if one of its atoms moved in every primitive cell, all in step, with the other atoms held, as a root mean square over sites and directions: Cd 93 and O 245. That leaves out the forces between an atom and its own copies, the nearest 3.3 Å away, so an atom that moved alone could be far faster. The root mean square of all the frequencies at Γ, with the three acoustic ones as zero, is 185 cm⁻¹."]}, "run_times": {"this_calculation": ["VASP, MS2 forces in one displaced cell for Γ phonons, 2 runs (2 atoms, 20×20×20 k-mesh): 51 to 55 s each on 16 vCPUs (AMD EPYC)."]}}